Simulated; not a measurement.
{"formula": "CePuI4", "space_group": "Imma", "property": "electric field gradients and quadrupole couplings", "method": {"name": "r²SCAN+U (U = 1 eV on Ce and 1 eV on Pu)", "program": "dft", "known_error": "In our tests on 74 crystals, none a known magnet or with a U, 83 quadrupole couplings lay typically 10% from the measured ones, but small ones can be far off, and in four salts with nearly degenerate d orbitals Fe's Mössbauer splittings were mostly 1.6 to 3 times too large."}, "notes": ["Spin–orbit coupling is left out, which can move the gradients at and beside Ce, Pu and I. In our tests it moved some heavy elements' by next to nothing, and Bi's in Bi₂Se₃ by over half.", "The gradients are those of the magnetic state, whose order, uneven filling of the orbitals or slight distortion can give a site a gradient or an asymmetry that the structure's symmetry forbids.", "The remaining notes are on the crystal's structure and ground state.", "The ground state's moments on plutonium are the spins alone, without the orbital moments that spin–orbit coupling brings. The real moments on plutonium, and their order, may be quite different, and in many such metals they vanish.", "r²SCAN+U can choose the wrong magnetic order, or give one to a crystal that really has none."], "caution": "Some of these results are doubtful; see the notes after them.", "values": {"sites": null}, "structure": {"cell": {"a": 9.195, "b": 8.739, "c": 12.9}, "sites": [["Ce", "4a", 0, 0, 0], ["Pu", "4c", 0.25, 0.25, 0.25], ["I", "8h", 0, 0.0105, 0.7487], ["I", "8i", 0.237, 0.25, 0.5008]], "relaxed_in": "r²SCAN+U (U = 1 eV on Ce and 1 eV on Pu)", "starting_structure": "a calculated one from the Alexandria database"}, "ground_state": {"method": "r²SCAN+U", "program": "dft", "energy_above_hull_meV_per_atom": 23, "magnetic_order": "ferromagnetic"}, "notes_on_the_results": {"notes": ["The gradients are for atoms at rest. Vzz is the tensor's principal value of largest size, in 10²¹ V/m², and η its asymmetry. C_Q is the size of eQVzz/h, for ¹²⁷I, which has spin 5/2 and Q = −688 mb (Stone, IAEA, INDC(NDS)-0833, 2021). A site's number counts its element's sites in the structure's order. None is given as a value, since a gradient at I didn't settle.", "The gradient at I1 didn't settle, since its Vzz of about −1.40 changes by 0.74 on a coarser mesh of k-points.", "The gradient at I2 didn't settle, since its Vzz of about −1.50 changes by 0.98 on a coarser mesh of k-points.", "Vzz at other sites: Ce +3.79 (with η = 0.89, so of unsure sign), Pu −4.31. Vzz at Ce and Pu is unsure, since the f shell may be partly filled, and this calculation can't be relied on for which of its orbitals are filled.", "At another element's site that isn't called unsure, a coarser mesh of k-points may change the gradient by up to a quarter, or by 0.04 × 10²¹ V/m² where it is small.", "The remaining notes are on the crystal's structure and ground state.", "The lowest calculated mixture of competing phases rests on the fitted energy of Pu, with which that metal's compounds can be off by 1 eV for each of its atoms. Alloys and other metal-rich compounds of Pu are left out in r²SCAN+U, and one of them might lower the mixture.", "The electrons with a U may settle in several states, and this is the lowest that a search found in this cell.", "The crystal comes out as a metal with its U, which suits insulators: a U favours moments, and an order of charges or orbitals that would open a gap can be missed.", "Spin–orbit coupling takes the ground state's density of states at the Fermi level from 0.53 to 0.67 per eV per atom."]}, "run_times": {"this_property": ["r²SCAN+U single point with electric field gradients, 2 runs (12 atoms, spin-polarised): 10 min (384 k-points) and 28 min (192 k-points) on 16 vCPUs (Intel Xeon)."]}}